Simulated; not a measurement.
{"formula": "CaY2MgAu4", "space_group": "R-3m", "property": "Mössbauer parameters", "of": {"nucleus": "197Au"}, "method": {"name": "r²SCAN", "program": "dft", "known_error": "Those of linear gold(I) were 11 to 38% too small, and those of square-planar gold(III) up to 1.9 mm/s off, most of all where the measured one is near zero."}, "notes": ["Spin–orbit coupling is left out, which can move the gradients at and beside Au. In our tests it moved some heavy elements' by next to nothing, and Bi's in Bi₂Se₃ by over half.", "The line was fitted to shifts from −1.47 to +2.45 mm/s, so one outside that range may be further off."], "values": {"sites": {"Au1": {"isomer_shift_mm_per_s": null, "quadrupole_splitting_mm_per_s": 0.88, "Vzz_1e21_V_per_m2": 8.27, "asymmetry": 0, "Vzz_axis": "along c (along its bonds to Ca and Y)"}, "Au2": {"isomer_shift_mm_per_s": null, "quadrupole_splitting_mm_per_s": -0.98, "Vzz_1e21_V_per_m2": -9.27, "asymmetry": 0, "Vzz_axis": "along c (along its bonds to Mg and Y)"}}}, "structure": {"cell": {"a": 4.974, "c": 24.337}, "sites": [["Ca", "3a", 0, 0, 0], ["Y", "6c", 0, 0, 0.2466], ["Mg", "3b", 0, 0, 0.5], ["Au", "6c", 0, 0, 0.1252], ["Au", "6c", 0, 0, 0.3791]], "relaxed_in": "r²SCAN", "starting_structure": "a calculated one from the Alexandria database"}, "ground_state": {"method": "r²SCAN", "program": "dft", "energy_above_hull_meV_per_atom": 29, "magnetic_order": "none"}, "notes_on_the_results": {"notes": ["The parameters are for atoms at rest. Velocities are for the γ ray of 77.3 keV. The splitting has the sign of eQVzz, for the ground level's tabulated quadrupole moment Q of +547 mb (Stone, IAEA, INDC(NDS)-0833, 2021). A site's number counts its element's sites in the structure's order.", "At Au1 the isomer shift comes out as +5.78 mm/s.", "At Au2 the isomer shift comes out as +6.36 mm/s.", "By Löwdin's projections in the DFT code, Au1's d orbitals hold 9.66 electrons, and dxy + dx²−y² − (dxz + dyz)/2 − dz² is +0.01, with z along the axis of Vzz; Au2's d orbitals hold 9.66 electrons, and dxy + dx²−y² − (dxz + dyz)/2 − dz² is −0.02, with z along the axis of Vzz. These counts move charge from anions to cations, so they compare only between sites with like neighbours, and to about 0.03 electron. A positive imbalance makes Vzz more positive, but uneven p orbitals, which aren't counted, often outweigh it.", "The isomer shift is against a source in Pt, from the density at the nucleus by a straight line that is fitted to the measured shifts of 12 sites. It misses those by nearly a fifth of their range, so the shift isn't given as a value."]}, "run_times": {"this_property": ["r²SCAN single point with electric field gradients (8 atoms, 2,704 k-points): 2.4 min on 4 vCPUs (Intel Xeon).", "r²SCAN single point with electric field gradients on a coarser k-mesh as a check (8 atoms, 1,323 k-points): 30 s on 4 vCPUs (Intel Xeon).", "r²SCAN single point (8 atoms, 500 k-points): 17 s on 4 vCPUs (AMD EPYC).", "Together these used 13 vCPU-minutes."]}}